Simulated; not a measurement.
{"formula": "WFeGe", "space_group": "F-43m", "property": "band gap under pressure", "method": {"name": "r²SCAN, from cells of slightly less and more volume with the shape and atoms relaxed, at 0 K", "program": "dft", "known_error": "In our tests of r²SCAN on nine mostly stiff crystals without moments, the gap's dE/d ln V was on average 1.0 eV from the measured one and its dE/dP 7 meV per GPa, though a soft crystal's error per GPa can be many times that."}, "notes": ["The slopes leave out spin–orbit coupling, which can change them.", "The remaining notes are on the crystal's structure and ground state.", "r²SCAN puts the magnetic metals Cr, Fe and Co too low in energy beside many of their compounds, so one that has been made can seem unstable, most of all where that element is among its competing phases.", "In an intermetallic compound, boride, carbide or silicide of a transition metal, the gap in r²SCAN can be too wide as well as too narrow."], "caution": "Some of these results are doubtful; see the notes after them.", "values": {"gap_slope_with_pressure_meV_per_GPa": -1.4, "gap_slope_with_log_volume_eV": 0.33, "least_direct_gap_slope_with_log_volume_eV": -1.56, "hydrostatic_bulk_modulus_GPa": 235}, "structure": {"cell": {"a": 5.589}, "sites": [["W", "4a", 0, 0, 0], ["Fe", "4c", 0.25, 0.25, 0.25], ["Ge", "4b", 0.5, 0.5, 0.5]], "relaxed_in": "r²SCAN", "starting_structure": "a calculated one from the Open Quantum Materials Database"}, "ground_state": {"method": "r²SCAN", "program": "dft", "energy_above_hull_meV_per_atom": 75, "band_gap_eV": 0.36, "band_gap_with_spin_orbit_eV": 0.37, "magnetic_order": "none"}, "notes_on_the_results": {"notes": ["With 1% less and more volume (steps of 0.01 in ln V), and the shape and atoms relaxed, the pressure changes by +2.40 and −2.29 GPa, which is a bulk modulus of 235 GPa.", "The r²SCAN gap changes by −3 meV when squeezed and by +3 meV when stretched, so dE/d ln V is 0.33 eV and dE/dP is −1.4 meV per GPa.", "The least direct gap changes by +16 meV when squeezed and by −15 meV when stretched, so its dE/d ln V is −1.56 eV and its dE/dP is 6.6 meV per GPa.", "A slope of under 1 eV in the volume is within the method's error, so even its sign is unsure."]}, "run_times": {"this_property": ["r²SCAN relaxation in a fixed cell, 3 runs (3 atoms, 1,024 k-points, 1 step): 8 to 11 s each on 4 vCPUs (Intel Xeon), summing to 30 s.", "r²SCAN single point with band energies, 3 runs (3 atoms, 8×8×8 k-mesh, bands at 32 k-points): 7 to 8 s each on 4 vCPUs (Intel Xeon), summing to 23 s.", "Together these used 3.5 vCPU-minutes."]}}